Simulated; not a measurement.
{"formula": "Pb3FeF9·H2O", "space_group": "P-1", "property": "band gap", "method": {"name": "HSE06, without phonons or spin–orbit coupling, but for the values that name the coupling", "program": "dft", "known_error": "In our tests on 44 magnetic insulators of 3d metals, HSE06 missed the measured gap, mostly an edge of absorption, by 0.7 eV on average, and was usually too wide."}, "notes": ["Whether the gap is direct is judged in the zone of the magnetic cell, which is twice as large as the crystal's primitive cell and folds its bands.", "Excitations within a partly filled d shell can absorb light far below this gap.", "That is with the moments along c, and is only an estimate, since a magnet's band edges may be other states in the two methods.", "The remaining notes are on the crystal's structure and ground state.", "r²SCAN+U can choose the wrong magnetic order, or give one to a crystal that really has none."], "values": {"band_gap_eV": 4.12, "gap_type": "indirect", "least_direct_gap_eV": 4.15, "band_gap_with_spin_orbit_eV": 4.08, "sizes_of_the_largest_moments_within_atomic_spheres_μB": {"Fe": 4.08, "F": 0.11}}, "structure": {"cell": {"a": 5.738, "b": 5.906, "c": 12.831, "alpha": 98.15, "beta": 95.46, "gamma": 90.72}, "sites": [["Pb", "2i", 0.1959, 0.3894, 0.1385], ["Pb", "2i", 0.2103, 0.9913, 0.3865], ["Pb", "2i", 0.2984, 0.5488, 0.6166], ["Fe", "2i", 0.2895, 0.1123, 0.8115], ["O", "2i", 0.164, 0.7267, 0.0136], ["H", "2i", 0.1226, 0.8491, 0.0678], ["H", "2i", 0.3256, 0.7588, 1.0017], ["F", "2i", -0.0126, 0.7415, 0.4928], ["F", "2i", 0.0181, 0.0199, 0.1712], ["F", "2i", 0.1046, 0.3741, 0.7746], ["F", "2i", 0.2694, 0.3616, 0.3287], ["F", "2i", 0.2312, 0.9837, 0.6604], ["F", "2i", 0.353, 0.2338, 0.9567], ["F", "2i", 0.4427, 0.7315, 0.2302], ["F", "2i", 0.4378, 0.8292, 0.828], ["F", "2i", 0.4937, 0.7466, 0.491]], "relaxed_in": "r²SCAN+U (U = 2.5 eV on Fe)", "starting_structure": "a measured one from the Crystallography Open Database"}, "ground_state": {"method": "r²SCAN+U", "program": "dft", "energy_above_hull_meV_per_atom": 0, "band_gap_eV": 3.07, "band_gap_with_spin_orbit_eV": 3.03, "magnetic_order": "antiferromagnetic"}, "notes_on_the_results": {"notes": ["The gap with spin–orbit coupling is HSE06's, less the 0.04 eV that the coupling takes from the gap in r²SCAN+U on this structure."]}, "run_times": {"this_property": ["HSE06 single point with band energies (64 atoms, 8 k-points, bands at 5 k-points, spin-polarised): 3.9 min on 32 vCPUs (AMD EPYC)."]}}